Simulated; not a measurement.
{"formula": "Ba3Cu3Si2", "space_group": "R-3m", "property": "relaxed structure and formation energy", "method": {"name": "r²SCAN", "program": "dft", "known_error": "On alloys and other crystals with few anions or none in our tests, it missed measured formation enthalpies by 0.05 eV per atom and volumes by 1.5% on average. Its competing phases and elements may have used any of our builds. Put on one zero, their energies agreed within 0.13 meV per atom in nine of ten, but about one magnetic run in fifty ended in another state."}, "notes": ["A learned potential took the relaxation's first steps, and DFT finished it. No distortion of lower symmetry was looked for, except any that an order of spins or orbitals brings, so the crystal may be unstable against one.", "The hull is built from a list of measured and predicted phases of these elements, in the same method. Most of those were relaxed by a learned potential and then loosely by DFT, which in a few left the potential's cell as it was.", "In our tests the cohesive energies of 22 transition metals missed by 0.4 eV per atom on average, and a compound carries its elements' errors in proportion.", "The states at the Fermi level are averaged over about 0.1 eV.", "A label such as Ba1 counts that element's sites, in the structure's order.", "The formation energy is relative to bcc Ba, fcc Cu and diamond Si.", "Our list of phases has no other structure of this formula, so none was compared."], "structure": {"cell": {"a": 5.808, "c": 20.339}, "sites": [["Ba", "3a", 0, 0, 0], ["Ba", "6c", 0, 0, 0.4139], ["Cu", "9d", 0.5, 0, 0.5], ["Si", "6c", 0, 0, 0.248]], "relaxed_in": "r²SCAN", "before_relaxation": {"source": "a calculated one, made by putting other elements into a structure from the Materials Project or the Crystallography Open Database and relaxing it with the learned potential PET-OMat", "space_group": "R-3m", "cell": {"a": 5.842, "c": 20.461}, "sites": [["Ba", "3a", 0, 0, 0], ["Ba", "6c", 0, 0, 0.4123], ["Cu", "9d", 0.5, 0, 0.5], ["Si", "6c", 0, 0, 0.2484]]}}, "values": {"formation_energy_eV_per_atom": -0.292, "energy_above_hull_meV_per_atom": 23, "cohesive_energy_eV_per_atom": 3.68, "band_gap_eV": 0.0, "states_at_fermi_level_per_eV_per_atom": 0.42, "unenhanced_sommerfeld_coefficient_mJ_per_K2_per_mol_of_atoms": 0.99, "density_g_per_cm3": 5.52, "volume_Å3_per_atom": 24.76, "magnetic_order": "none", "dimensions_of_bonding": 3, "is_polar": false, "nearest_neighbours_Å": {"Cu–Si": 2.36, "Ba–Si": 3.35, "Ba–Ba": 3.5}, "neighbours": {"Ba1": "6 Ba at 3.73 Å, 6 Si at 3.78 Å and 6 Cu at 3.78 Å", "Ba2": "4 Si (3 at 3.35 and 1 at 3.37 Å), 6 Cu at 3.39 Å and 4 Ba (1 at 3.50 and 3 at 3.73 Å)", "Cu": "2 Si at 2.36 Å (180° apart), 4 Cu at 2.90 Å and 6 Ba (4 at 3.39 and 2 at 3.78 Å)", "Si": "3 Cu at 2.36 Å and 7 Ba (3 at 3.35, 1 at 3.37 and 3 at 3.78 Å)"}, "lowest_mixture_of_other_formulas": [{"formula": "BaCu2Si", "space_group": "P6_3/mmc", "share_of_atoms": 0.5, "formation_energy_eV_per_atom": -0.295, "structure_is_from": "Alexandria"}, {"formula": "Ba2Si", "space_group": "Pnma", "share_of_atoms": 0.375, "formation_energy_eV_per_atom": -0.448, "structure_is_from": "the Materials Project"}, {"formula": "Cu", "share_of_atoms": 0.125}], "energy_above_that_mixture_meV_per_atom": 23}, "notes_on_the_results": {"notes": ["No lower state came from starting with parallel spins."]}, "run_times": {"relaxation_and_ground_state": ["The learned potential PET-MAD, first guess at the structure, which DFT may not use (8 atoms): 12 s on 4 vCPUs (AMD EPYC).", "r²SCAN single point, 5 runs (8 atoms): from 7 s (196 k-points, light settings) to 16 s (675 k-points) on 4 vCPUs (AMD EPYC), summing to 56 s.", "r²SCAN relaxation (8 atoms, 200 k-points, 4 steps): 12 s on 4 vCPUs (AMD EPYC).", "r²SCAN single point with band energies (8 atoms, 245 k-points, bands at 154 k-points): 10 s on 16 vCPUs (AMD EPYC).", "Together these used 8.0 vCPU-minutes."]}}